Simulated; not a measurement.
{"formula": "KGa2Cl7", "space_group": "Pna2_1", "property": "electric field gradients and quadrupole couplings", "method": {"name": "r²SCAN+rVV10", "program": "dft", "known_error": "In our tests on 74 crystals, 83 quadrupole couplings of various elements lay typically 10% from the measured ones, and within 25% four times in five, though small ones can be far off."}, "notes": ["The gradients are for atoms at rest. Vzz is the tensor's principal value of largest size. A coupling is the size of eQVzz/h, for the isotope's tabulated quadrupole moment Q (Stone, IAEA, INDC(NDS)-0833, 2021). A site's number counts its element's sites in the structure's order.", "The remaining notes are on the crystal's structure and ground state.", "The gap of a halide in r²SCAN+rVV10 is typically 25 to 35% too narrow, by our tests."], "caution": "Some of these results are doubtful; see the notes after them.", "structure": {"cell": {"a": 11.636, "b": 8.72, "c": 10.643}, "sites": [["K", "4a", 0.1151, 0.1197, 0], ["Ga", "4a", 0.1114, 0.6196, 0.1395], ["Ga", "4a", 0.1748, 0.0719, 0.3828], ["Cl", "4a", 0.0054, 0.8102, 0.1979], ["Cl", "4a", 0.0102, 0.1683, 0.3335], ["Cl", "4a", 0.0261, 0.4628, 0.0145], ["Cl", "4a", 0.1604, 0.8665, 0.4968], ["Cl", "4a", 0.2084, 0.5103, 0.2863], ["Cl", "4a", 0.2091, 0.5537, 0.7264], ["Cl", "4a", 0.2462, 0.7488, 0.0184]], "relaxed_in": "r²SCAN+rVV10", "starting_structure": "a calculated one from the Open Quantum Materials Database"}, "values": {"sites": {"K": {"Vzz_1e21_V_per_m2": -0.59, "asymmetry": 0.93, "isotope": "39K", "quadrupole_coupling_size_MHz": 0.864, "highest_NQR_line_MHz": 0.491}, "Ga1": {"Vzz_1e21_V_per_m2": 8.84, "asymmetry": 0.05, "isotope": "69Ga", "quadrupole_coupling_size_MHz": 36.5, "highest_NQR_line_MHz": 18.3}, "Ga2": {"Vzz_1e21_V_per_m2": 7.96, "asymmetry": 0.16, "isotope": "69Ga", "quadrupole_coupling_size_MHz": 32.9, "highest_NQR_line_MHz": 16.5}, "Cl1": {"Vzz_1e21_V_per_m2": 18.2, "asymmetry": 0.15, "Vzz_axis": "towards a neighbouring Ga", "isotope": "35Cl", "quadrupole_coupling_size_MHz": 36.0, "highest_NQR_line_MHz": 18.1}, "Cl2": {"Vzz_1e21_V_per_m2": 18.5, "asymmetry": 0.13, "Vzz_axis": "towards a neighbouring Ga", "isotope": "35Cl", "quadrupole_coupling_size_MHz": 36.5, "highest_NQR_line_MHz": 18.3}, "Cl3": {"Vzz_1e21_V_per_m2": 19.1, "asymmetry": 0.04, "Vzz_axis": "towards a neighbouring Ga", "isotope": "35Cl", "quadrupole_coupling_size_MHz": 37.7, "highest_NQR_line_MHz": 18.8}, "Cl4": {"Vzz_1e21_V_per_m2": 18.0, "asymmetry": 0.19, "Vzz_axis": "towards a neighbouring Ga", "isotope": "35Cl", "quadrupole_coupling_size_MHz": 35.5, "highest_NQR_line_MHz": 17.8}, "Cl5": {"Vzz_1e21_V_per_m2": 19.4, "asymmetry": 0.09, "Vzz_axis": "towards a neighbouring Ga", "isotope": "35Cl", "quadrupole_coupling_size_MHz": 38.3, "highest_NQR_line_MHz": 19.2}, "Cl6": {"Vzz_1e21_V_per_m2": 18.6, "asymmetry": 0.09, "Vzz_axis": "towards a neighbouring Ga", "isotope": "35Cl", "quadrupole_coupling_size_MHz": 36.8, "highest_NQR_line_MHz": 18.4}, "Cl7": {"Vzz_1e21_V_per_m2": -14.8, "asymmetry": 0.7, "Vzz_axis": "at 89° to its shortest bond (to Ga)", "isotope": "35Cl", "quadrupole_coupling_size_MHz": 29.3, "highest_NQR_line_MHz": 15.8}}}, "ground_state": {"method": "r²SCAN+rVV10", "program": "dft", "energy_above_hull_meV_per_atom": 0, "magnetic_order": "none"}, "notes_on_the_results": {"notes": ["By Löwdin's projections, Cl3's p orbital along the axis of Vzz holds 1.60 electrons, and the two across it 1.91 each on average; Cl5's p orbital along the axis of Vzz holds 1.61 electrons, and the two across it 1.92 each on average; Cl6's p orbital along the axis of Vzz holds 1.60 electrons, and the two across it 1.91 each on average. These counts move charge from anions to cations, so they compare only between sites with like neighbours, and to about 0.03 electron. In our tests such counts followed large changes of a gradient, but not always those of about 10%.", "Where the asymmetry is near 1, Vzz's sign and axis say little.", "The remaining notes are on the crystal's structure and ground state.", "Learned potentials relaxed some other structures of this formula and put them higher, and DFT didn't calculate them, so one may still be lower."]}, "run_times": {"this_property": ["r²SCAN+rVV10 single point with electric field gradients (40 atoms, 54 k-points): 50 s on 16 vCPUs (AMD EPYC).", "r²SCAN+rVV10 single point (40 atoms, 54 k-points): 95 s on 16 vCPUs (AMD EPYC).", "Together these used 39 vCPU-minutes."]}}